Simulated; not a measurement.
{"formula": "ZrNi5B2", "space_group": "Immm", "property": "relaxed structure and formation energy", "method": {"name": "r²SCAN", "program": "dft", "known_error": "On alloys and other crystals with few anions or none in our tests, it missed measured formation enthalpies by 0.05 eV per atom and volumes by 1.5% on average. Its competing phases and elements may have used one too. Put on one zero, their energies agreed within 0.13 meV per atom in nine of ten, but about one magnetic run in fifty ended in another state."}, "notes": ["A learned potential took the relaxation's first steps, and DFT finished it. No distortion of lower symmetry was looked for, except any that an order of spins or orbitals brings, so the crystal may be unstable against one.", "The hull is built from a list of measured and predicted phases of these elements, in the same method. Most of those were relaxed by a learned potential and then loosely by DFT, which in a few left the potential's cell as it was.", "In our tests the cohesive energies of 22 transition metals missed by 0.4 eV per atom on average, and a compound carries its elements' errors in proportion.", "The states at the Fermi level are averaged over about 0.1 eV.", "A label such as Ni1 counts that element's sites, in the structure's order.", "Our list of phases has no other structure of this formula, so none was compared."], "structure": {"cell": {"a": 3.388, "b": 6.099, "c": 8.08}, "sites": [["Zr", "2a", 0, 0, 0], ["Ni", "2d", 0.5, 0, 0.5], ["Ni", "8l", 0, 0.1926, 0.3446], ["B", "4j", 0.5, 0, 0.2514]], "relaxed_in": "r²SCAN", "before_relaxation": {"source": "a calculated one from the Alexandria database", "space_group": "Immm", "cell": {"a": 3.422, "b": 6.151, "c": 8.151}, "sites": [["Zr", "2a", 0, 0, 0], ["Ni", "2d", 0.5, 0, 0.5], ["Ni", "8l", 0, 0.193, 0.3444], ["B", "4j", 0.5, 0, 0.2512]]}}, "values": {"formation_energy_eV_per_atom": -0.462, "energy_above_hull_meV_per_atom": 24, "cohesive_energy_eV_per_atom": 5.63, "band_gap_eV": 0.0, "states_at_fermi_level_per_eV_per_atom": 0.39, "unenhanced_sommerfeld_coefficient_mJ_per_K2_per_mol_of_atoms": 0.91, "density_g_per_cm3": 8.08, "volume_Å3_per_atom": 10.43, "magnetic_order": "none", "dimensions_of_bonding": 3, "is_polar": false, "nearest_neighbours_Å": {"Ni–B": 2.01, "Zr–B": 2.65}, "neighbours": {"Zr": "4 B at 2.65 Å, 14 Ni (8 at 2.82, 4 at 3.02 and 2 at 3.05 Å) and 2 Zr at 3.39 Å", "Ni1": "2 B at 2.01 Å (180° apart), 8 Ni at 2.41 Å and 2 Zr at 3.05 Å", "Ni2": "3 B (1 at 2.03 and 2 at 2.19 Å), 6 Ni at 2.35 to 2.51 Å and 3 Zr (2 at 2.82 and 1 at 3.02 Å)", "B": "7 Ni (1 at 2.01, 2 at 2.03 and 4 at 2.19 Å) and 2 Zr at 2.65 Å"}, "lowest_mixture_of_other_formulas": [{"formula": "Zr3Ni20B6", "space_group": "Fm-3m", "share_of_atoms": 0.906, "formation_energy_eV_per_atom": -0.426, "structure_is_from": "the Materials Project"}, {"formula": "ZrB2", "space_group": "P6/mmm", "share_of_atoms": 0.094, "formation_energy_eV_per_atom": -1.063, "structure_is_from": "the Materials Project"}], "energy_above_that_mixture_meV_per_atom": 24}, "notes_on_the_results": {"notes": ["The formation energy is relative to ω-Zr (lower in r²SCAN than its usual form), ferromagnetic fcc Ni and α-rhombohedral B.", "The relaxed crystal is itself among the listed phases, one from Alexandria.", "No lower state came from starting with parallel spins."]}, "run_times": {"relaxation_and_ground_state": ["The learned potential PET-OMat, first guess at the structure, which DFT may not use (8 atoms): 7 s on 4 vCPUs (AMD EPYC).", "r²SCAN single point, 3 runs (8 atoms): from 7 s (135 k-points, spin-polarised) to 12 s (1,152 k-points) on 4 vCPUs, summing to 30 s.", "r²SCAN single point (8 atoms, 432 k-points, spin-polarised, light settings): 4 s on 16 vCPUs (AMD EPYC).", "r²SCAN single point (8 atoms, 432 k-points, spin-polarised, light settings): 3 s on one H100 GPU.", "r²SCAN relaxation (8 atoms, 576 k-points, 5 steps): 35 s on 4 vCPUs (Intel Xeon Platinum 8259CL).", "r²SCAN single point with band energies (8 atoms, 576 k-points, bands at 398 k-points): 20 s on 4 vCPUs (Intel Xeon 6975P-C).", "Together these used 7.2 vCPU-minutes and 3 s of an H100."]}}